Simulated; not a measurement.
{"formula": "VRhPt", "space_group": "C2/m", "property": "plasma frequency and Fermi velocity", "method": {"name": "r²SCAN", "program": "The DFT code and BoltzTraP2 26.3.1", "known_error": "In our tests on 28 metals, its plasma frequencies missed the measured ones by 13% in the median and were mostly too high, most of all in the magnets Fe and FeSn, at 1.7 and 2.6 times the measured."}, "notes": ["BoltzTraP2 interpolated the bands from 676 irreducible k-points. The sums over the Fermi surface are at 300 K, without spin–orbit coupling. The plasma frequency is Drude's, unscreened. All electrons are taken to have one mean free path λ, which isn't calculated. Correlations that make electrons heavier are left out.", "These are the figures of the magnetic order that is given, and can change much with that order."], "caution": "The crystal's structure or ground state is in some doubt; see the notes after the results.", "structure": {"cell": {"a": 13.914, "b": 2.746, "c": 4.528, "beta": 102.01}, "sites": [["V", "4i", 0.1043, 0, 0.3101], ["Rh", "4i", 0.2485, 0, 0.7523], ["Pt", "4i", 0.4371, 0, 0.2164]], "relaxed_in": "r²SCAN", "starting_structure": "a calculated one from the Alexandria database"}, "values": {"plasma_frequency_eV": 4.1, "rms_fermi_velocity_1e5_m_per_s": 4.03, "resistivity_times_mean_free_path_1e-16_ohm_m2": 12.6, "lowest_plasma_frequency_eV": 1.63, "highest_plasma_frequency_eV": 5.82, "resistivity_times_mean_free_path_along_best_axis_1e-16_ohm_m2": 6.22, "resistivity_times_mean_free_path_along_worst_axis_1e-16_ohm_m2": 66.4}, "ground_state": {"method": "r²SCAN", "program": "dft", "energy_above_hull_meV_per_atom": 26, "magnetic_order": "antiferromagnetic"}, "notes_on_the_results": {"notes": ["The plasma frequency is 5.82 eV along b, 3.73 at 4° from c and 1.63 at 4° from the normal to the bc plane, with a root mean square of 4.10. On their own k-mesh, these sums have 0.56 states per eV and atom at the Fermi level.", "The resistivity times λ is 6.22 × 10⁻¹⁶ Ω m² along b, 15.8 at 4° from c and 66.4 at 4° from the normal to the bc plane, with a harmonic mean of 12.6.", "The remaining notes are on the crystal's structure and ground state.", "Only some starts reach its moments, and DFT often gives such a metal moments that the real one lacks, so this one's may not be real."]}, "run_times": {"this_property": ["r²SCAN single point with band energies, 3 runs (6 atoms, 1,188 k-points, spin-polarised): from 29 s (bands at 320 k-points) to 35 s (bands at 676 k-points) on 16 vCPUs (AMD EPYC), summing to 94 s.", "BoltzTraP2, band interpolation and Boltzmann transport, 2 runs (6 atoms): 9 s (16 bands, 262 irreducible k-points) and 10 s (18 bands, 676 irreducible k-points) on 4 vCPUs (AMD EPYC).", "Together these used 26 vCPU-minutes."]}}